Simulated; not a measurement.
{"formula": "CaFe3O(PO4)3", "space_group": "P2_1/m", "property": "a calculation that gave no result", "of": {"calculation": "magnetocrystalline anisotropy", "settings": {"functional": "r2SCAN", "self-consistent": false}}, "method": {"name": "magnetocrystalline anisotropy, for the crystal as relaxed in r²SCAN+U (U = 2.5 eV on Fe)", "program": "dft"}, "notes": ["The remaining notes are on the crystal's structure and ground state.", "In our tests on oxides, the gap in r²SCAN with a U missed measured ones by 0.5 eV on average, and was about as often too wide as too narrow.", "r²SCAN+U can choose the wrong magnetic order, or give one to a crystal that really has none."], "caution": "The crystal's structure or ground state is in some doubt; see the notes after the results.", "structure": {"cell": {"a": 7.563, "b": 6.343, "c": 10.166, "beta": 99.98}, "sites": [["Ca", "2e", 0.3407, 0.25, 0.8043], ["Fe", "2a", 0, 0, 0], ["Fe", "2e", 0.3504, 0.25, 0.2016], ["Fe", "2e", 0.7862, 0.25, 0.436], ["P", "2e", 0.217, 0.25, 0.4895], ["P", "2e", 0.6824, 0.25, 0.1124], ["P", "2e", 0.7359, 0.25, 0.7613], ["O", "2e", 0.0257, 0.25, 0.4085], ["O", "2e", 0.1236, 0.25, 0.093], ["O", "2e", 0.3502, 0.25, 0.3938], ["O", "2e", 0.4928, 0.25, 0.0306], ["O", "2e", 0.6387, 0.25, 0.2562], ["O", "2e", 0.7874, 0.25, 0.6238], ["O", "2e", 0.9132, 0.25, 0.8669], ["O", "4f", 0.211, 0.549, 0.9055], ["O", "4f", 0.2479, 0.0606, 0.5865], ["O", "4f", 0.3797, 0.5616, 0.213]], "relaxed_in": "r²SCAN+U (U = 2.5 eV on Fe)", "starting_structure": "a measured one from the Crystallography Open Database"}, "ground_state": {"method": "r²SCAN+U", "program": "dft", "energy_above_hull_meV_per_atom": 0, "magnetic_order": "ferrimagnetic", "kind_of_order_is_decided_in_this_method": false}, "notes_on_the_results": {"notes": ["The anisotropy is not settled, since the spins' response to spin–orbit coupling comes out unstable. An unstable response may be the method's fault, or the calculated collinear order may be no minimum.", "The remaining notes are on the crystal's structure and ground state.", "The magnetic order is undecided, since the lowest states are too close to rank with confidence."]}, "run_times": {"this_calculation": ["r²SCAN single point with force-theorem magnetic anisotropy, stopped by an error, 3 runs (40 atoms, 18 k-points, spin-polarised): 56 s to 2.8 min each on 16 vCPUs (AMD EPYC), summing to 4.8 min."]}}